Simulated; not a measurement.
{"material": "amorphous Sc₀.₆Zr₀.₄O₁.₇ on Si", "family": "amorphous insulators on silicon, germanium and other cubic channels", "design": {"channel": "Si", "host": "Sc", "guest": "Zr", "share": 0.4, "nitrogen": 0}, "what": "one cell of amorphous Sc₀.₆Zr₀.₄O₁.₇", "formula": "Sc24Zr16O68", "method": "Quenched from the melt with the learned potential PET-MAD, which also gave the vibrations, and relaxed with its cell in r²SCAN (our DFT code). The gap with vibrations is from one snapshot, so its difference from the gap at rest is noisy. A gap is at Γ. It passes over one filled level for every 20 anions, and up to as many empty ones that are spread over fewer than ten atoms. The optical permittivity is from r²SCAN in VASP.", "check_against_measurements": {"summary": "This method failed its check, against internal photoemission from one group on 12 channels and photoemission from seven groups on silicon. Between channels, a change in the insulator's conduction edge over the channel's valence edge was 0.68 eV off (root mean square), where 0.5 was allowed and predicting no change gives 0.70. A change of insulator was 0.69 eV off for electrons, against 0.64, and 0.87 for holes, against 0.92. Without silica, both were about twice as far off as predicting no change. Against internal photoemission, the conduction edges of insulators other than silica lay 0.5 eV too low on silicon, on average, and 0.5 eV too high on germanium. Barriers for holes were 0.7 eV too high on average, and Al₂O₃'s and HfO₂'s on silicon 0.9 to 2.3 eV too high. Nine of the alloy channels weren't compared, SiGe among them. The channel's gap, which the barrier for electrons subtracts, is unchecked, as are the density, the permittivity and the bonds.", "properties": {}}, "caveats": ["By our own rule, a cell is partly crystallised if its cations' strongest Bragg peak is over half a perfect crystal's. Glassy ones have 0.15 to 0.4 of it, and some lie between.", "The hybrid's gaps of these glasses can miss those of real films by about 2 eV either way. Silica's is 9.9 eV against a measured 8.9 (Afanas'ev and Stesmans, 2000)."], "quench_ps": 13.8, "partly_crystallised": false, "density_g_cm3": 4.263, "optical_permittivity_zz": 4.24, "gap_ev": {"r2scan": 4.267, "hse06": 5.387, "dielectric_dependent_pbe0": 6.021, "dielectric_dependent_pbe0_with_vibrations": 5.583}, "cations": {"Sc": {"anions_around": 5.917, "median_bond_angstrom": 2.104}, "Zr": {"anions_around": 6.188, "median_bond_angstrom": 2.124}}, "largest_force_left_ev_angstrom": 0.032, "structure_from_learned_potential": {"lattice_angstrom": [[11.249, 0.0, 0.0], [0.0, 11.249, 0.0], [0.0, 0.0, 11.249]], "sites_fractional": [["O", 0.6738, 0.2182, 0.0641], ["O", 0.8187, 0.123, 0.8729], ["Sc", 0.5483, 0.0833, 0.0139], ["O", 0.2963, 0.9838, 0.3267], ["O", 0.6468, 0.7031, 0.3364], ["O", 0.1886, 0.5619, 0.5454], ["O", 0.956, 0.1788, 0.6915], ["O", 0.6523, 0.5833, 0.6659], ["O", 0.8554, 0.8355, 0.0787], ["Sc", 0.5401, 0.2983, 0.7856], ["O", 0.9476, 0.4145, 0.3402], ["Zr", 0.5196, 0.0108, 0.724], ["O", 0.2061, 0.2036, 0.2234], ["Zr", 0.2828, 0.8128, 0.646], ["O", 0.1795, 0.3155, 0.6549], ["Zr", 0.707, 0.7572, 0.7015], ["O", 0.6738, 0.2996, 0.6744], ["Zr", 0.2301, 0.6708, 0.9047], ["Zr", 0.1054, 0.6762, 0.2085], ["O", 0.4965, 0.8276, 0.643], ["O", 0.949, 0.0522, 0.0379], ["O", 0.827, 0.2577, 0.503], ["Zr", 0.8563, 0.2094, 0.0512], ["Sc", 0.858, 0.4974, 0.216], ["Zr", 0.5183, 0.7743, 0.4665], ["Sc", 0.538, 0.2267, 0.5153], ["O", 0.187, 0.824, 0.812], ["O", 0.8512, 0.0124, 0.5465], ["Zr", 0.8693, 0.6594, 0.98], ["O", 0.6281, 0.1467, 0.361], ["Sc", 0.2626, 0.1564, 0.6662], ["Sc", 0.2036, 0.132, 0.3854], ["Zr", 0.6047, 0.5186, 0.3388], ["Sc", 0.7578, 0.4348, 0.577], ["Sc", 0.2697, 0.9651, 0.888], ["O", 0.0412, 0.0117, 0.3477], ["O", 0.4369, 0.0191, 0.1432], ["O", 0.8769, 0.7254, 0.6114], ["O", 0.9741, 0.677, 0.3486], ["Sc", 0.5014, 0.8065, 0.9682], ["O", 0.4628, 0.5934, 0.4266], ["O", 0.4224, 0.4297, 0.7211], ["Zr", 0.5684, 0.3681, 0.0755], ["Sc", 0.7077, 0.9905, 0.4435], ["O", 0.1184, 0.2898, 0.4171], ["O", 0.7752, 0.5449, 0.4205], ["O", 0.7009, 0.3982, 0.2219], ["Sc", 0.2898, 0.6191, 0.4086], ["Sc", 0.3854, 0.6271, 0.127], ["O", 0.8026, 0.8873, 0.3062], ["Sc", 0.2577, 0.2152, 0.0625], ["O", 0.8687, 0.4941, 0.9298], ["O", 0.2152, 0.0365, 0.0441], ["Sc", 0.7683, 0.2583, 0.3383], ["O", 0.9944, 0.2746, 0.9295], ["O", 0.1732, 0.4943, 0.8459], ["O", 0.5453, 0.9187, 0.3696], ["O", 0.1704, 0.3682, 0.0742], ["Zr", 0.0415, 0.444, 0.9729], ["Sc", 0.8071, 0.9417, 0.9138], ["O", 0.3857, 0.1774, 0.4341], ["O", 0.5214, 0.7473, 0.1342], ["O", 0.5789, 0.4315, 0.9129], ["O", 0.5795, 0.1383, 0.8457], ["O", 0.7516, 0.6332, 0.1287], ["O", 0.6211, 0.0758, 0.5826], ["Sc", 0.0228, 0.5322, 0.4541], ["Sc", 0.0092, 0.2833, 0.5563], ["O", 0.6898, 0.9389, 0.7643], ["O", 0.2073, 0.6062, 0.0707], ["O", 0.9692, 0.9459, 0.8088], ["O", 0.1967, 0.1275, 0.8326], ["O", 0.9859, 0.5793, 0.1118], ["Sc", 0.4597, 0.0619, 0.3139], ["O", 0.0927, 0.8544, 0.1723], ["Sc", 0.5126, 0.5725, 0.8014], ["Sc", 0.0998, 0.3538, 0.2506], ["O", 0.3327, 0.777, 0.4793], ["Sc", 0.7795, 0.1364, 0.6753], ["O", 0.4402, 0.1882, 0.6733], ["Sc", 0.0202, 0.9699, 0.5188], ["O", 0.1064, 0.8308, 0.5972], ["O", 0.3261, 0.6543, 0.7351], ["O", 0.3292, 0.9797, 0.6983], ["O", 0.9438, 0.4473, 0.5904], ["Zr", 0.0125, 0.1176, 0.843], ["O", 0.6895, 0.8218, 0.5262], ["O", 0.6012, 0.7198, 0.8529], ["Zr", 0.9424, 0.9691, 0.2041], ["O", 0.3124, 0.8171, 0.01], ["O", 0.411, 0.6213, 0.9504], ["O", 0.0379, 0.674, 0.9], ["O", 0.438, 0.2504, 0.0435], ["Zr", 0.6931, 0.7976, 0.175], ["O", 0.649, 0.9254, 0.0339], ["O", 0.2835, 0.7255, 0.2511], ["Sc", 0.0001, 0.7833, 0.748], ["O", 0.9357, 0.3542, 0.1279], ["O", 0.4853, 0.4885, 0.1905], ["Sc", 0.816, 0.722, 0.4366], ["O", 0.8313, 0.7656, 0.8391], ["O", 0.1607, 0.5272, 0.3114], ["O", 0.1417, 0.0908, 0.5544], ["Zr", 0.2524, 0.47, 0.6886], ["O", 0.853, 0.1385, 0.2269], ["O", 0.6139, 0.3812, 0.4523], ["Zr", 0.2729, 0.9168, 0.1664], ["O", 0.4502, 0.9646, 0.8952]]}, "structure_after_r2scan": {"lattice_angstrom": [[10.942, -0.196, -0.075], [-0.196, 11.271, -0.115], [-0.075, -0.115, 11.459]], "sites_fractional": [["O", 0.675, 0.2237, 0.0642], ["O", 0.8263, 0.1304, 0.88], ["Sc", 0.5484, 0.0867, 0.0106], ["O", 0.2941, 0.9905, 0.3168], ["O", 0.6487, 0.6983, 0.3298], ["O", 0.183, 0.5587, 0.5451], ["O", 0.9624, 0.1818, 0.7004], ["O", 0.6535, 0.5819, 0.6804], ["O", 0.8562, 0.8278, 0.0762], ["Sc", 0.5482, 0.3022, 0.7815], ["O", 0.9261, 0.4039, 0.3396], ["Zr", 0.5192, 0.015, 0.7226], ["O", 0.1699, 0.1935, 0.2133], ["Zr", 0.2893, 0.8077, 0.6452], ["O", 0.1808, 0.3127, 0.6561], ["Zr", 0.7014, 0.7657, 0.6996], ["O", 0.6856, 0.2983, 0.6721], ["Zr", 0.2289, 0.6727, 0.9008], ["Zr", 0.1014, 0.6794, 0.2091], ["O", 0.4945, 0.8303, 0.6371], ["O", 0.9441, 0.0462, 0.039], ["O", 0.8385, 0.2126, 0.4933], ["Zr", 0.8622, 0.2093, 0.0543], ["Sc", 0.8531, 0.5048, 0.2136], ["Zr", 0.5164, 0.7789, 0.4571], ["Sc", 0.5457, 0.2241, 0.5134], ["O", 0.1907, 0.8195, 0.8038], ["O", 0.8576, 0.9927, 0.5618], ["Zr", 0.864, 0.6506, 0.9697], ["O", 0.6324, 0.1483, 0.3617], ["Sc", 0.2641, 0.1569, 0.6676], ["Sc", 0.2024, 0.1378, 0.3777], ["Zr", 0.601, 0.514, 0.3465], ["Sc", 0.75, 0.4525, 0.5927], ["Sc", 0.2664, 0.9657, 0.8852], ["O", 0.0383, 0.0115, 0.3511], ["O", 0.4466, 0.0119, 0.1408], ["O", 0.8723, 0.7241, 0.6143], ["O", 0.9602, 0.6666, 0.3377], ["Sc", 0.5001, 0.8125, 0.9695], ["O", 0.4601, 0.592, 0.4302], ["O", 0.4215, 0.4281, 0.7226], ["Zr", 0.5624, 0.3682, 0.0784], ["Sc", 0.7183, 0.0001, 0.4439], ["O", 0.1206, 0.2985, 0.4163], ["O", 0.7726, 0.5517, 0.4382], ["O", 0.6948, 0.4013, 0.2285], ["Sc", 0.283, 0.6142, 0.4088], ["Sc", 0.3813, 0.6209, 0.1264], ["O", 0.8027, 0.8917, 0.3022], ["Sc", 0.233, 0.2203, 0.0558], ["O", 0.8815, 0.4846, 0.9219], ["O", 0.2154, 0.0338, 0.0413], ["Sc", 0.7835, 0.262, 0.3402], ["O", 0.039, 0.2626, 0.9626], ["O", 0.174, 0.4913, 0.8481], ["O", 0.5478, 0.9223, 0.3676], ["O", 0.1864, 0.3862, 0.0985], ["Zr", 0.0565, 0.4529, 0.9883], ["Sc", 0.8135, 0.9397, 0.9218], ["O", 0.3893, 0.1838, 0.4232], ["O", 0.517, 0.751, 0.1322], ["O", 0.5751, 0.4298, 0.9177], ["O", 0.5795, 0.1447, 0.8438], ["O", 0.7419, 0.6249, 0.1145], ["O", 0.6241, 0.072, 0.5806], ["Sc", 0.0087, 0.524, 0.4526], ["Sc", 0.0119, 0.272, 0.5556], ["O", 0.6965, 0.9481, 0.7631], ["O", 0.1954, 0.6091, 0.0645], ["O", 0.9816, 0.9482, 0.8186], ["O", 0.2082, 0.1311, 0.8345], ["O", 0.9775, 0.5872, 0.1064], ["Sc", 0.4664, 0.0647, 0.3083], ["O", 0.0918, 0.8557, 0.1771], ["Sc", 0.5096, 0.5716, 0.8108], ["Sc", 0.0911, 0.351, 0.2528], ["O", 0.3268, 0.7751, 0.4761], ["Sc", 0.7848, 0.1266, 0.6797], ["O", 0.446, 0.1878, 0.6669], ["Sc", 0.0265, 0.966, 0.5177], ["O", 0.1078, 0.8305, 0.596], ["O", 0.3294, 0.6516, 0.737], ["O", 0.3268, 0.9807, 0.6946], ["O", 0.938, 0.4356, 0.5861], ["Zr", 0.0182, 0.122, 0.8489], ["O", 0.6873, 0.8218, 0.5236], ["O", 0.5914, 0.7312, 0.8465], ["Zr", 0.9449, 0.9712, 0.2035], ["O", 0.3083, 0.819, 0.0031], ["O", 0.4091, 0.6203, 0.954], ["O", 0.0358, 0.6775, 0.8945], ["O", 0.4286, 0.245, 0.0499], ["Zr", 0.6952, 0.7914, 0.1713], ["O", 0.6529, 0.9284, 0.0305], ["O", 0.2851, 0.7217, 0.2485], ["Sc", 0.0001, 0.7865, 0.7477], ["O", 0.9344, 0.3662, 0.1253], ["O", 0.4798, 0.4877, 0.1935], ["Sc", 0.8153, 0.7255, 0.4392], ["O", 0.8283, 0.7678, 0.8385], ["O", 0.146, 0.5297, 0.3111], ["O", 0.1414, 0.1011, 0.5468], ["Zr", 0.2492, 0.4711, 0.6889], ["O", 0.8621, 0.1456, 0.2232], ["O", 0.6182, 0.3826, 0.4617], ["Zr", 0.2765, 0.9179, 0.1595], ["O", 0.4506, 0.9657, 0.8906]]}, "run_times": ["r²SCAN and HSE06 on the channel's crystal in our DFT code (8 atoms): 26 s on 16 vCPUs (Intel Xeon).", "melt, quench and vibrations of the glass with PET-MAD, 6 runs (108 atoms): 1,836 to 2,384 s each on 4 vCPUs (AMD EPYC).", "r²SCAN relaxation of the glass in our DFT code, 6 runs (108 atoms): 117 to 609 s each on 16 vCPUs (AMD EPYC, Intel Xeon).", "levels of the glass in our DFT code, once with HSE06 and twice with dielectric-dependent PBE0, 6 runs (108 atoms): 247 to 283 s each on 16 vCPUs (AMD EPYC).", "melt and quench of the insulator on the channel with PET-MAD, 10 runs (220 atoms): 997 to 1,579 s each on 16 vCPUs (AMD EPYC).", "r²SCAN relaxation of the stack in our DFT code, 10 runs (220 atoms): 108 to 362 s each on 16 vCPUs (AMD EPYC, Intel Xeon)."]}